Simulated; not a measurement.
{"formula": "Mn2Ti3Nb(PO4)6", "space_group": "R3", "property": "electric field gradients and quadrupole couplings", "method": {"name": "r²SCAN+U (U = 1.7 eV on Mn and 1.4 eV on Ti)", "program": "dft", "known_error": "In our tests on 74 crystals, none a known magnet or with a U, 83 quadrupole couplings lay typically 10% from the measured ones, but small ones can be far off, and in four salts with nearly degenerate d orbitals Fe's Mössbauer splittings were mostly 1.6 to 3 times too large."}, "notes": ["The gradients are for atoms at rest. Vzz is the tensor's principal value of largest size. A coupling is the size of eQVzz/h, for the isotope's tabulated quadrupole moment Q (Stone, IAEA, INDC(NDS)-0833, 2021). A site's number counts its element's sites in the structure's order.", "The gradients are those of the magnetic state, whose order, uneven filling of the orbitals or slight distortion can give a site a gradient or an asymmetry that the structure's symmetry forbids. Where it makes a site's atoms differ, the largest is given. An NQR line leaves out the hyperfine field of that order, which would split it.", "The remaining notes are on the crystal's structure and ground state.", "In our tests on oxides, the gap in r²SCAN with a U missed measured ones by 0.5 eV on average, and was about as often too wide as too narrow.", "r²SCAN+U can choose the wrong magnetic order, or give one to a crystal that really has none."], "caution": "The crystal's structure or ground state is in some doubt; see the notes after the results.", "values": {"sites": {"Mn1": {"Vzz_1e21_V_per_m2": -3.06, "asymmetry": 0.0, "isotope": "55Mn", "quadrupole_coupling_size_MHz": 24.4, "highest_NQR_line_MHz": 7.32}, "Mn2": {"Vzz_1e21_V_per_m2": -3.14, "asymmetry": 0.0, "isotope": "55Mn", "quadrupole_coupling_size_MHz": 25.0, "highest_NQR_line_MHz": 7.51}, "Ti1": {"Vzz_1e21_V_per_m2": -8.5, "asymmetry": 0.0, "isotope": "49Ti", "quadrupole_coupling_size_MHz": 50.8, "highest_NQR_line_MHz": 10.9}, "Ti2": {"Vzz_1e21_V_per_m2": -8.98, "asymmetry": 0.0, "isotope": "49Ti", "quadrupole_coupling_size_MHz": 53.6, "highest_NQR_line_MHz": 11.5}, "Ti3": {"Vzz_1e21_V_per_m2": -7.97, "asymmetry": 0.0, "isotope": "49Ti", "quadrupole_coupling_size_MHz": 47.6, "highest_NQR_line_MHz": 10.2}, "Nb": {"Vzz_1e21_V_per_m2": -2.1, "asymmetry": 0.0, "Vzz_axis": "along c", "isotope": "93Nb", "quadrupole_coupling_size_MHz": 16.2, "highest_NQR_line_MHz": 2.71}, "P1": {"Vzz_1e21_V_per_m2": 3.59, "asymmetry": 0.42}, "P2": {"Vzz_1e21_V_per_m2": 2.86, "asymmetry": 0.26}, "O1": {"Vzz_1e21_V_per_m2": 9.24, "asymmetry": 0.08, "isotope": "17O", "quadrupole_coupling_size_MHz": 5.72, "highest_NQR_line_MHz": 1.71}, "O2": {"Vzz_1e21_V_per_m2": 9.23, "asymmetry": 0.07, "isotope": "17O", "quadrupole_coupling_size_MHz": 5.71, "highest_NQR_line_MHz": 1.71}, "O3": {"Vzz_1e21_V_per_m2": 9.48, "asymmetry": 0.08, "isotope": "17O", "quadrupole_coupling_size_MHz": 5.87, "highest_NQR_line_MHz": 1.76}, "O4": {"Vzz_1e21_V_per_m2": 9.31, "asymmetry": 0.52, "isotope": "17O", "quadrupole_coupling_size_MHz": 5.76, "highest_NQR_line_MHz": 1.65}, "O5": {"Vzz_1e21_V_per_m2": 9.31, "asymmetry": 0.47, "isotope": "17O", "quadrupole_coupling_size_MHz": 5.76, "highest_NQR_line_MHz": 1.66}, "O6": {"Vzz_1e21_V_per_m2": 9.41, "asymmetry": 0.07, "isotope": "17O", "quadrupole_coupling_size_MHz": 5.83, "highest_NQR_line_MHz": 1.75}, "O7": {"Vzz_1e21_V_per_m2": 9.47, "asymmetry": 0.51, "isotope": "17O", "quadrupole_coupling_size_MHz": 5.86, "highest_NQR_line_MHz": 1.68}, "O8": {"Vzz_1e21_V_per_m2": 9.48, "asymmetry": 0.4, "isotope": "17O", "quadrupole_coupling_size_MHz": 5.87, "highest_NQR_line_MHz": 1.71}}}, "structure": {"cell": {"a": 8.719, "c": 20.943}, "sites": [["Mn", "3a", 0, 0, 0.0045], ["Mn", "3a", 0, 0, 0.4995], ["Ti", "3a", 0, 0, 0.1444], ["Ti", "3a", 0, 0, 0.3555], ["Ti", "3a", 0, 0, 0.6414], ["Nb", "3a", 0, 0, 0.8546], ["P", "9b", -0.0012, 0.7037, 0.7467], ["P", "9b", 0.0001, 0.2935, 0.2494], ["O", "9b", -0.0105, 0.1927, 0.1893], ["O", "9b", 0.0066, 0.8158, 0.8066], ["O", "9b", -0.0054, 0.1979, 0.3104], ["O", "9b", 0.0242, 0.8343, 0.4232], ["O", "9b", 0.0129, 0.1801, 0.9197], ["O", "9b", 0.1387, 0.6714, 0.3544], ["O", "9b", 0.164, 0.6843, 0.744], ["O", "9b", 0.1636, 0.48, 0.2432]], "relaxed_in": "r²SCAN+U (U = 1.7 eV on Mn and 1.4 eV on Ti)", "starting_structure": "a calculated one from the Materials Project"}, "ground_state": {"method": "r²SCAN+U", "program": "dft", "energy_above_hull_meV_per_atom": 17, "magnetic_order": "antiferromagnetic", "kind_of_order_is_decided_in_this_method": false}, "notes_on_the_results": {"notes": ["By Löwdin's projections, Nb's d orbitals hold 2.93 electrons, and dxy + dx²−y² − (dxz + dyz)/2 − dz² is −0.04, with z along the axis of Vzz. These counts move charge from anions to cations, so they compare only between sites with like neighbours, and to about 0.03 electron. A positive imbalance makes Vzz more positive, but uneven p orbitals, which aren't counted, often outweigh it.", "The remaining notes are on the crystal's structure and ground state.", "The magnetic order is undecided, since the lowest states are too close to rank with confidence.", "The electrons with a U may settle in several states, and this is the lowest that a search found in this cell."]}, "run_times": {"this_property": ["r²SCAN+U single point with electric field gradients (72 atoms, 64 k-points, spin-polarised): 2.1 min on 16 vCPUs (AMD EPYC).", "r²SCAN+U single point (72 atoms, 64 k-points, spin-polarised): 2.5 min on 16 vCPUs (AMD EPYC).", "Together these used 74 vCPU-minutes."]}}